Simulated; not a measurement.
{"formula": "NiScF5", "space_group": "C2/c", "property": "Bader charges", "method": {"name": "r²SCAN+U (U = 2.4 eV on Ni), with Bader's analysis of the density", "program": "our DFT code", "known_error": "In our tests on over 100 crystals, our DFT code's and VASP's mean charges of an element differed by 0.01 e in the median, and by about 0.3 e at most, in perchlorates, where our DFT code's match a calculation with all the electrons."}, "notes": ["A Bader charge is not an oxidation state: in a salt it's usually smaller, and in an alloy it also counts how the atoms share the space.", "Our own script averages the atoms' charges, and gives any maximum of the density on a bond between two like atoms of a non-metal or metalloid to those atoms.", "The remaining notes are on the crystal's structure and ground state.", "In our tests on five chlorides and bromides, the gap in r²SCAN with a U was up to 1.5 eV too narrow. We have tested no fluoride, whose gap may be several eV too narrow.", "r²SCAN+U can choose the wrong magnetic order, or give one to a crystal that really has none."], "structure": {"cell": {"a": 8.583, "b": 6.365, "c": 7.179, "beta": 114.25}, "sites": [["Ni", "4a", 0, 0, 0], ["Sc", "4e", 0, 0.4524, 0.25], ["F", "4e", 0, 0.1243, 0.25], ["F", "8f", 0.0123, 0.3158, 0.9576], ["F", "8f", 0.2501, 0.4647, 0.3671]], "relaxed_in": "r²SCAN+U (U = 2.4 eV on Ni)", "starting_structure": "a calculated one from the Alexandria database"}, "values": {"mean_charges_e": {"Ni": 1.53, "Sc": 2.27, "F": -0.76}, "mean_basin_volumes_Å3": {"Ni": 9.0, "Sc": 8.2, "F": 14.4}}, "ground_state": {"method": "r²SCAN+U", "program": "our DFT code", "energy_above_hull_meV_per_atom": 44, "magnetic_order": "antiferromagnetic"}, "run_times": {"this_property": ["Our DFT code, r²SCAN+U single point with Bader charges (14 atoms, 245 k-points, spin-polarised): 43 s on 16 vCPUs (AMD EPYC)."]}}